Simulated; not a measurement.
{"formula": "LaSb3O9", "space_group": "Cmcm", "property": "elastic stiffness", "method": {"name": "r²SCAN, from the stresses under strains of about 1% with the atoms relaxed, at 0 K", "program": "dft", "known_error": "In our tests of r²SCAN on semiconductors and insulators without moments, the bulk modulus was typically 6% from the measured one (167 crystals), and the shear modulus 4%, mostly too high (57)."}, "notes": ["The constants are the independent ones, in Voigt's notation, with x along a and y in the plane of a and b.", "The first three moduli are a polycrystal's, as Hill's means of Reuss's and Voigt's bounds, and they give the sound speeds and the Debye temperature. The hydrostatic bulk modulus is a single crystal's, in the limit of zero pressure. The minimum conductivity is Cahill's estimate of what vibrations alone would carry in the same solid fully disordered, at high temperature, and isn't the crystal's.", "An elastically stable crystal can still have unstable vibrations.", "The values leave out spin–orbit coupling.", "The remaining notes are on the crystal's structure and ground state.", "The gap in r²SCAN is typically 20 to 30% too narrow, by our tests."], "caution": "Some of these results are doubtful; see the notes after them.", "structure": {"cell": {"a": 6.556, "b": 8.894, "c": 11.816}, "sites": [["La", "4c", 0, 0.2552, 0.25], ["Sb", "4a", 0, 0, 0], ["Sb", "8f", 0, 0.3783, 0.5917], ["O", "4c", 0, 0.5607, 0.25], ["O", "8f", 0, 0.1638, 0.6151], ["O", "8f", 0, 0.3961, 0.074], ["O", "16h", 0.196, 0.112, 0.0984]], "relaxed_in": "r²SCAN", "starting_structure": "a measured one from the Crystallography Open Database"}, "values": {"bulk_modulus_GPa": 150, "shear_modulus_GPa": 61.8, "young_modulus_GPa": 163, "poisson_ratio": 0.32, "elastically_stable": true, "elastic_constants_GPa": {"C11": 312, "C12": 65.5, "C13": 59.6, "C22": 270, "C23": 101, "C33": 318, "C44": 86.4, "C55": 18.9, "C66": 47.8}, "density_g_per_cm3": 6.25, "hydrostatic_bulk_modulus_GPa": 150, "bulk_modulus_bounds_GPa": [150, 150], "shear_modulus_bounds_GPa": [48.1, 75.5], "universal_anisotropy_index": 2.8, "bulk_over_shear_modulus": 2.43, "young_moduli_along_x_y_z_GPa": [291, 230, 276], "linear_compressibilities_along_x_y_z_per_TPa": [2.33, 2.41, 1.94], "longitudinal_sound_speed_km_per_s": 6.1, "transverse_sound_speed_km_per_s": 3.15, "mean_sound_speed_km_per_s": 3.52, "debye_temperature_K": 443, "minimum_lattice_thermal_conductivity_W_per_m_K": 1.2}, "ground_state": {"method": "r²SCAN", "program": "dft", "energy_above_hull_meV_per_atom": 0, "magnetic_order": "none"}, "notes_on_the_results": {"notes": ["The crystal is so anisotropic that its polycrystal's shear modulus, and what follows from that, is only a rough guide.", "The remaining notes are on the crystal's structure and ground state.", "The crystal's relaxation began in space group P2_1/m with 26 atoms in the primitive cell, and ended within 0.03 Å of the higher symmetry of space group Cmcm."]}, "run_times": {"this_property": ["r²SCAN relaxation in a fixed cell for the elastic constants, 9 runs (26 atoms, 60 k-points): from 14 s (1 step) to 36 s (6 steps) on 16 vCPUs (AMD EPYC), summing to 3.9 min."]}}